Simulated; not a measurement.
{"property": "capture of carriers at a defect's level", "host": "zinc-blende ZnTe", "formula": "ZnTe", "space_group": "F-43m", "defect": "an interstitial H", "symbol": "H_i", "level": "(0/-1)", "series": ["Capture at the levels of H_i in zinc-blende ZnTe", "Capture at the (0/-1) level of H_i in zinc-blende ZnTe, alone and with a neighbouring defect", "Capture at the (0/-1) level of interstitials in zinc-blende ZnTe", "Capture at the (0/-1) level of interstitial H, in several hosts"], "method": "Every value is calculated by DFT, and not measured, in our plane-wave PAW DFT code. Each is under its method's name: the screened hybrid HSE06; DD-r²SCAN, which is r²SCAN with a share of 1/ε∞ = 0.127 of unscreened exact exchange; the middle-range hybrid HISS; or plain r²SCAN, whose gap is too narrow. The cell has 216 sites, on r²SCAN's lattice, with one mean-value k-point and smooth cutoffs centred on 480 eV (HSE06 and HISS) and 540 eV (DD-r²SCAN and r²SCAN). The defect's runs and the band edges take large frozen cores for Te. Each charge's start came from a search of many sites, shapes and spins in r²SCAN and HSE06, on an earlier build. HSE06 relaxed those starts. To find two states that a downhill path joins, one charge's structure is then given the other charge and relaxed. Each method relaxed both states at those spins, and followed each along the line through the minima, with closed shells kept unpolarised. Lower electronic states were searched for at both minima's structures, and not at the other points. The points take a looser SCF tolerance than the default, which moved a test's energy by under 0.2 meV. Where the carrier leaves its orbital on the defect, the difference of the two curves is extended as a straight line. Levels have Kumagai and Oba's correction (Phys. Rev. B 89, 195205), and count from that method's own band edges. The ions beyond the cell are added, as a second vibration that a point charge displaces, to the relaxation energies, Huang–Rhys factors, light, barriers and cross-sections. Cross-sections follow Alkauskas, Yan and Van de Walle (Phys. Rev. B 90, 075202), on each method's anharmonic curves. All take HSE06's electron–phonon coupling with the bands within 26 meV of the edge, uncorrected for the cell's charge, and a point charge's Sommerfeld factor at HSE06's harmonic mean mass. That analysis is by our own code. There is no spin–orbit coupling, dispersion term, vibrational entropy or narrowing of the gap by vibrations.", "lab_check": {"result": "This kind missed most of the marks that were set before it was compared with measurements. Only its levels passed. The figures are HSE06's, mostly for Si, Ge and GaN, and no gate oxide or silicon nitride was checked.", "levels": "Passed in HSE06 and DD-r²SCAN, and missed in the other two. 55 of 57 were found, and missed by 0.13 eV on average (10% of the gap), and by up to 0.67. DD-r²SCAN's missed by 0.13, HISS's by 0.18 and r²SCAN's by 0.28. Differences within a host missed by 0.14 eV, which is 90% of their mean size, though those over 0.2 eV had the right sign in 93% of pairs. The only three in oxides (Ga₂O₃ and ZnO) were all about 0.4 eV too shallow (34 to 71% of their depth). HSE06's gaps of GaN and AlN are 8% too narrow, and the other hybrids' 5 to 16% too wide. Oxides' gaps may be further off.", "relaxation_energies": "Missed. 20 were too large by 0.17 eV on average (53% of the measured mean), as an offset and not a factor, and the other hybrids' were larger still. In GaN about 0.07 eV of that comes from how the measured ones are defined. Changes within a host were good to 28%, and those over 0.1 eV had the right sign in 96% of pairs. Ten phonon energies were 37% too low, largely as they leave out the ions beyond the cell.", "light": "Missed. All 16 energies were too low, by 0.45 eV on average (17%; DD-r²SCAN's missed by 12% and HISS's by 11%) and by up to 1.3 in ZnO, though changes over 0.2 eV within a host all had the right sign. Ten widths in GaN were within 11% on average, but their order was unreliable.", "cross_sections": "Missed badly. 30 of 44 got a value. The 16 that release under three times their relaxation energy were off by a median factor of 10, and by up to 10⁵. The other 14 were off by a median factor of about 6,000, and by up to 10¹⁰ or more, nearly all too low, as were all 7 at attractive centres.", "barriers": "Missed. The cross-sections' own had a value for only 11, which missed by 0.02 eV on average, or as much as their size. Of the 16 classical barriers on the curves, 8 were under 0.1 eV, and the rest were 0.12 to 2.3 eV. So a high barrier or a small cross-section here doesn't show that the real capture is slow."}, "known_error": "A random sample, of 69 levels of 25 defects, was repeated in HSE06 in a cell about twice as large, at one k-point. In gaps over 2 eV the levels moved by 0.3% of the gap on average, the relaxation energies by 1.5% of their mean and the barriers by 5% of theirs. In narrower gaps those were 1.3%, 7% and 27%, the last mostly in a few cases. Cross-sections typically moved under twofold, but at worst by over 10⁵ (in Ge). By the later, fuller set of those repeats, about one in nine distances between the minima, and one in seven Huang–Rhys factors, moved by 10% or more. Searching 26 crossings in all coordinates changed their barriers by about 20% of their mean, and lowered 5 by over 0.1 eV. In a small cell, VASP's HSE06 repeated 172 sums of the two relaxation energies to 0.3% of their mean in the wider gaps, and to 0.5% in the narrower. In one more it ended in another electronic state, and was 55% higher. A barrier that rests on an extended curve is rough. Searching 61 defects again, with three times the random moves, found a lower state at 7 of their 183 stable charges (4%).", "definitions": "Q is the mass-weighted distance along the straight line from the higher charge's minimum (x = 0) to the lower's (x = 1). A charge's relaxation energy is its energy at the other's structure above its own minimum. Its phonon energy is from the cell's curvature along Q about that minimum, and its Huang–Rhys factor counts the phonons in its relaxation. A barrier on the curves is the least classical energy at which the two states meet, with the carrier at its band's edge. Tunnelling or a crossing off the line can make a real activation energy far lower, and a repulsive centre's field adds to it. Marcus's is (released − λ)²/4λ, for the mean relaxation energy λ, where the two are within twofold. A capture is inverted if it releases more than the final charge's relaxation energy. Light's energies are vertical ones, between the level and that band's edge. They're given where they lie in the gap and both charges keep the carrier on the defect, and don't show that it glows. A width is at half height, for a Gaussian. It takes one vibration along the line for all those in the cell, and so is narrower than they would give wherever soft and stiff ones both take part. A cross-section is for direct capture by many phonons alone, into one final structure, and is the coefficient over √(3kT/m), with the density-of-states mass. It leaves out capture through excited or hydrogen-like states, other vibrations, Auger capture and light, so a real one can be far larger. The carrier is taken to be in its band, though many oxides trap holes by themselves. A host's atom between the sites, with an empty site beside it, has sometimes just swung aside by about 1 Å, with its bonds whole. A small v is a vacancy.", "notes_with_values_in_HSE06_unless_they_name_another_method": ["Some of these results are doubtful; see the notes after them."], "band_gap_eV": {"HSE06": 2.24, "DD-r²SCAN": 2.49, "HISS": 2.62, "r²SCAN": 1.8}, "level_above_valence_band_eV": {"HSE06": 0.68, "DD-r²SCAN": 0.75, "HISS": 0.85, "r²SCAN": 0.42}, "distance_between_the_minima_u½Å": {"HSE06": 14.61, "DD-r²SCAN": 14.67, "HISS": 14.45, "r²SCAN": 14.7}, "longest_move_of_an_atom_Å": {"HSE06": 2.39, "DD-r²SCAN": 2.4, "HISS": 2.4, "r²SCAN": 2.39}, "part_of_each_relaxation_energy_from_ions_beyond_the_cell_eV": 0.04, "states": [{"charge": 0, "net_spin_μB": 1, "structure_in_HSE06": "One H lies between the sites, with 1 Zn at 1.64 Å and 1 Te at 1.98 Å. Of the host's other atoms, these have drawn apart: Te–Zn from 2.65 to 3.62 Å.", "relaxation_is_a_rough_one_from_an_extended_curve_in": "HSE06, DD-r²SCAN, HISS and r²SCAN", "relaxation_energy_eV": {"HSE06": 1.02, "DD-r²SCAN": 1.03, "HISS": 1.24, "r²SCAN": 1.0}, "phonon_energy_meV": {"HSE06": 17, "DD-r²SCAN": 17, "HISS": 18, "r²SCAN": 17}, "Huang_Rhys_factor": {"HSE06": 59.0, "DD-r²SCAN": 59.0, "HISS": 69.0, "r²SCAN": 58.0}}, {"charge": -1, "net_spin_μB": 0, "structure_in_HSE06": "One H lies between the sites, with 2 Zn at 1.73 to 1.74 Å. Of the host's other atoms, these have drawn together: Zn–Zn from 4.32 to 2.90 Å.", "relaxation_energy_eV": {"HSE06": 1.71, "DD-r²SCAN": 1.75, "HISS": 1.77, "r²SCAN": 1.6}, "phonon_energy_meV": {"HSE06": 20, "DD-r²SCAN": 21, "HISS": 21, "r²SCAN": 20}, "Huang_Rhys_factor": {"HSE06": 84.0, "DD-r²SCAN": 84.0, "HISS": 83.0, "r²SCAN": 79.0}}], "electron_capture": {"reaction": "H_i(0) + e⁻ → H_i(-1)", "centre": "neutral", "energy_released_eV": {"HSE06": 1.56, "DD-r²SCAN": 1.75, "HISS": 1.77, "r²SCAN": 1.38}, "barrier_on_the_curves_eV": {"DD-r²SCAN": 0.0, "HISS": 0.0}, "Marcus's_barrier_eV": {"HSE06": 0.01, "DD-r²SCAN": 0.02, "HISS": 0.01, "r²SCAN": 0.0}, "no_cross_section": "No usable electron–phonon coupling was obtained."}, "hole_capture": {"reaction": "H_i(-1) + h⁺ → H_i(0)", "centre": "attractive", "energy_released_eV": {"HSE06": 0.68, "DD-r²SCAN": 0.75, "HISS": 0.85, "r²SCAN": 0.42}, "barrier_rests_on_an_extended_curve_in": "HSE06, DD-r²SCAN, HISS and r²SCAN", "barrier_on_the_curves_eV": {"HSE06": 0.09, "DD-r²SCAN": 0.07, "HISS": "0.0 to 0.2, by where the extension begins"}, "Marcus's_barrier_eV": {"HSE06": 0.09, "DD-r²SCAN": 0.07, "HISS": 0.07, "r²SCAN": 0.15}, "absorbed_light_that_frees_the_carrier_eV": {"DD-r²SCAN": 2.49, "HISS": 2.62}, "doubts_on_the_cross_section": "An attractive centre often captures much faster through its hydrogen-like states.", "direct_multiphonon_cross_section_at_300_K_cm²": {"HSE06": 2.7e-15, "DD-r²SCAN": 7.9e-15, "r²SCAN": 5.8e-18}, "its_range_among_the_hybrids_in_decades": 0.5, "in_HSE06": {"coupling_eV_per_u½Å": 0.0024, "coupling_taken_at": "H_i(0)", "Sommerfeld_factor_at_300_K": 7.5, "coefficient_at_300_K_cm³_per_s": 3.6e-08, "cross_section_cm²": {"150 K": 2.6e-16, "450 K": 4.8e-15}, "its_activation_energy_near_300_K_eV": 0.05}}, "agreement_between_methods": {"the_level_lies": {"in the gap's lower half": "HSE06, DD-r²SCAN, HISS and r²SCAN"}, "the_lower_barrier_on_the_curves_is": {"neither, within 0.05 eV or both too high": "HSE06 and r²SCAN", "the electron's": "DD-r²SCAN"}, "the_electron's_capture_is": {"not inverted": "HSE06 and r²SCAN", "inverted": "DD-r²SCAN and HISS"}, "the_hole's_capture_is": {"not inverted": "HSE06, DD-r²SCAN, HISS and r²SCAN"}, "range_of_λ_among_the_hybrids_as_percent_of_its_mean": 10}, "atoms_in_HSE06": {"orbital_that_takes_the_carrier": "By Löwdin's projections at x = 0.5 and one k-point, which can make like atoms differ, it has 44% on Te1 (mostly p) and 24% on H1 (mostly s), and 3% on the half of the atoms that is furthest from the defect.", "bonds_and_near_distances_that_change_most_Å_from_0_to_-1": ["Zn2–Zn1 4.752 → 2.905", "Zn2–H1 3.479 → 1.734", "Te1–H1 1.976 → 3.162", "Te1–Zn1 3.620 → 2.643", "Te5–Zn2 2.638 → 3.308", "Te4–Zn1 2.625 → 3.270"], "columns": "atom | place at x = 0, in Å from the defect's middle | move to x = 1, in Å | moments at x = 0 and 1, in μB | Bader charges likewise", "nearest_atoms": ["H1 | 0.00 0.00 0.00 | 2.13 -0.76 0.76 | 0.11 0.00 | -0.28 -0.48", "Zn1 | 0.94 0.96 -0.96 | 0.24 -0.69 0.69 | 0.17 0.00 | 0.60 0.70", "Te1 | -1.16 -1.13 1.13 | 0.13 0.36 -0.36 | 0.43 0.00 | -0.37 -0.67", "Te2 | 2.33 -0.76 -2.36 | -0.03 -0.07 -0.01 | 0.04 0.00 | -0.63 -0.63", "Te3 | 2.33 2.36 0.76 | -0.03 0.01 0.07 | 0.04 0.00 | -0.63 -0.63", "Te4 | -0.79 2.36 -2.36 | 0.11 -0.18 0.18 | 0.03 0.00 | -0.63 -0.64", "Zn2 | 0.76 -2.40 2.40 | 0.43 0.61 -0.61 | 0.01 0.00 | 0.64 0.70", "Te5 | -0.81 -3.90 3.90 | 0.13 0.18 -0.18 | 0.02 0.00 | -0.64 -0.64"]}, "curves_in_HSE06": {"columns": "x | Q in u½Å | the cell's energy in eV above its own minimum, of H_i(0) | of H_i(-1). Brackets mark a point that the curve leaves out, as one charge's electrons are changing their state there or before it, and a dash one that wasn't obtained.", "points": ["-0.50 | -7.33 | 2.039 | 3.724", "-0.38 | -5.50 | 1.188 | 2.945", "-0.25 | -3.67 | 0.536 | 2.315", "-0.13 | -1.83 | 0.132 | 1.879", "0.00 | 0.00 | 0.000 | 1.675", "0.10 | 1.46 | 0.073 | 1.667", "0.20 | 2.92 | 0.260 | 1.748", "0.30 | 4.38 | 0.495 | 1.838", "0.40 | 5.84 | 0.701 | 1.834", "0.50 | 7.30 | 0.814 | 1.654", "0.60 | 8.76 | 0.823 | 1.296", "0.70 | 10.23 | 0.768 | 0.841", "0.80 | 11.69 | 0.710 | 0.410", "0.90 | 13.15 | (0.681) | 0.108", "1.00 | 14.61 | (0.600) | 0.000", "1.12 | 16.29 | (0.748) | 0.146", "1.23 | 18.02 | (1.207) | 0.607", "1.35 | 19.74 | (2.023) | 1.443", "1.46 | 21.30 | (3.153) | 2.686"]}, "host_crystal": {"primitive_cell_Å": ["3.0570 -3.0570 0.0000", "-3.0570 0.0000 -3.0570", "3.0570 3.0570 0.0000"], "supercell_matrix": [[-3, -6, -3], [-3, 0, 3], [-3, 0, -3]], "nearest_image_Å": 18.3, "means_over_directions_in_r²SCAN": {"optical_permittivity": 7.84, "static_permittivity": 10.5, "mean_longitudinal_optical_phonon_meV": 25}, "masses_of_one_band_and_valley_in_HSE06": {"electron": {"density_of_states": 0.12, "harmonic_mean": 0.12}, "hole": {"density_of_states": 0.73, "harmonic_mean": 0.23}}}, "notes_on_the_results": {"notes_with_values_in_HSE06_unless_they_name_another_method": ["H_i(0) is never the lowest charge (a negative U), by at least 0.46 eV: +1 and -1 are equal at 1.14 eV from the valence band's edge.", "When the lowest H_i(-1) was given a hole, it relaxed to a state 0.07 eV above the lowest H_i(0).", "In HSE06, DD-r²SCAN, HISS and r²SCAN a curve has a hump between the minima, so the straight line is a poor path, and its barriers, phonon energies and cross-sections may be far off.", "In HISS and r²SCAN the carrier changes its orbital on the defect between the minima. The curves keep to one orbital, so barriers beyond that change are less sure."]}, "run_times": ["HSE06 relaxation and search for lower electronic states in our DFT code, 4 runs (217 atoms): 56 to 102 s each on one H100.", "HSE06 in our DFT code: both charges' relaxations, the points of both curves, and the searches for lower electronic states (217 atoms): 833 s on one H100.", "HSE06 relaxation of the perfect supercell, and band edges in the primitive cell, in our DFT code (216 atoms): 17 s on one H100.", "HSE06 electron–phonon couplings with the band edges in our DFT code (217 atoms): 443 s on one H100.", "DD-r²SCAN in our DFT code: both charges' relaxations, the points of both curves, and the searches for lower electronic states (217 atoms): 1,176 s on one H100.", "DD-r²SCAN relaxation of the perfect supercell, and band edges in the primitive cell, in our DFT code (216 atoms): 34 s on one H100.", "HISS in our DFT code: both charges' relaxations, the points of both curves, and the searches for lower electronic states (217 atoms): 854 s on one H100.", "HISS relaxation of the perfect supercell, and band edges in the primitive cell, in our DFT code (216 atoms): 27 s on one H100.", "r²SCAN in our DFT code: both charges' relaxations, the points of both curves, and the searches for lower electronic states (217 atoms): 6,341 s on 32 vCPUs (AMD EPYC 9755).", "r²SCAN relaxation of the perfect supercell, and band edges in the primitive cell, in our DFT code (216 atoms): 102 s on 32 vCPUs (AMD EPYC 9755)."]}